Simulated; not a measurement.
{"formula": "CsMgRhF6", "space_group": "Imma", "property": "effective masses", "method": {"name": "r²SCAN without spin–orbit coupling or phonons, as the bare bands' conductivity masses, averaged over each edge's carriers at 300 K", "program": "The DFT code and BoltzTraP2 26.3.1"}, "notes": ["A carrier's mass is the harmonic mean over directions.", "The distance to the next band is the least at one k-point, among the states within 0.1 eV of the edge.", "Values are capped at 50 mₑ. A heavier mass is only rough, and the interpolation's noise can make it far too light.", "Coordinates of k are in the reciprocal axes of the conventional cell.", "The remaining notes are on the crystal's structure and ground state.", "In our tests on compounds of Rh, Ir, Pd, Pt or Au with oxygen or a halogen, the gap in r²SCAN was typically 30 to 50% narrower than HSE06's, which may itself be too wide."], "caution": "Some of these results are doubtful; see the notes after them.", "values": {"electron_mass_mₑ": 2.9, "electron_masses_by_direction_mₑ": {"along a": 1.0, "along c": 30, "along b": 31}, "electron_density_of_states_mass_mₑ": 5.7, "effective_density_of_conduction_states_at_300_K_per_cm3": 3.4e+20, "conduction_bottom_at": "Γ", "distance_to_the_next_conduction_band_eV": 0.89, "hole_mass_mₑ": 6.0, "hole_masses_by_direction_mₑ": {"along a": 2.2, "along b": 44, "along c": "over 50"}, "hole_density_of_states_mass_mₑ": 8.9, "effective_density_of_valence_states_at_300_K_per_cm3": 6.7e+20, "valence_top_at": "zone-boundary point k = (0, 0, 1)", "distance_to_the_next_valence_band_eV": 0.0}, "structure": {"cell": {"a": 7.274, "b": 7.319, "c": 10.455}, "sites": [["Cs", "4e", 0, 0.25, 0.6422], ["Mg", "4a", 0, 0, 0], ["Rh", "4c", 0.25, 0.25, 0.25], ["F", "4e", 0, 0.25, 0.3278], ["F", "4e", 0, 0.25, 0.9405], ["F", "16j", 0.1964, 0.0513, 0.1281]], "relaxed_in": "r²SCAN", "starting_structure": "a calculated one from the Alexandria database"}, "ground_state": {"method": "r²SCAN", "program": "dft", "energy_above_hull_meV_per_atom": 0, "magnetic_order": "none"}, "notes_on_the_results": {"notes": ["Holes, whose edge lies at the zone-boundary point k = (0, 0, 1): 2.16 mₑ along a, 44.4 along b and 58 along c, with a harmonic mean of 5.97. Their density-of-states mass, with all bands and valleys, is 8.93 mₑ. At the edge's own wavevector, the next band lies 0.15 eV lower. Among the states within 0.1 eV of the edge, that vertical distance falls to zero.", "The gap of these bands, 1.79 eV, is well under HSE06's with spin–orbit coupling, 3.60, but HSE06 can overstate the gaps of such compounds, so either may be the nearer."], "on_the_method": {"known_error": "We have no test on bands as narrow as its holes', whose masses depend strongly on the functional, and whose real carriers often hop as small polarons."}}, "run_times": {"this_property": ["r²SCAN single point with band energies, 5 runs (18 atoms, 48 k-points): from 6 s (bands at 40 k-points) to 18 s (bands at 320 k-points) on 16 vCPUs (AMD EPYC), summing to 63 s.", "BoltzTraP2, band interpolation and Boltzmann transport (18 atoms, 7 bands, 508 irreducible k-points): 6 s on 4 vCPUs (Intel Xeon).", "Together these used 17 vCPU-minutes."]}}